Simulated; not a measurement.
{"molecule": "HI", "what": "The cross section and rate for the ionisation of hydrogen iodide by electrons, with its polarisability, in the gas", "formula": "HI", "about": "Each species is calculated as one molecule in vacuum, in its lowest form found. Molecules are chosen to fill series, and some have never been made.", "series": ["The ions of MH, in the gas", "The ions of IX, in the gas"], "method": {"structure": "The lowest form found of the neutral, a singlet, from starts that the learned potential OrbMol-v2 proposed. It was relaxed in ωB97X-D3(BJ), in PySCF.", "cross_section": "The binary-encounter-Bethe (BEB) model of Kim and Rudd (Phys. Rev. A 50, 3954), a formula with no fitted constant, on the binding and kinetic energies of Hartree–Fock orbitals from PySCF 2.15.1. Those are in def2-TZVP. The level with the largest share (92%) of the orbital that ωB97X-D3(BJ)'s ion lacks is moved to ωB97M-V's vertical ionisation energy, as is any that lies above that, and the others keep Hartree–Fock's energies, which are often too deep. The rates depend strongly on those levels, so they're rougher than the peak. It's the total over all the ions that a collision gives, but leaves out excitation followed by autoionisation. Orbitals of like energies are listed together. Atoms beyond Ne have that basis uncontracted, and SBKJC core potentials, after Huo and Kim (Chem. Phys. Lett. 319, 576). Ionisation from those cores is left out.", "on_G₀W₀'s_levels": "The same sum, on ωB97X-D3(BJ)'s orbitals in that basis, with their binding energies from PySCF's G₀W₀ (density-fitted, by analytic continuation), and with no level moved. Each estimates a band of the photoelectron spectrum, without spin–orbit coupling, though beyond about 20 eV a real band often breaks up into satellites. Levels that DFT puts deeper than 40 eV only keep DFT's energies, and are marked so. A level's make-up is Löwdin's, in the free atoms' orbitals.", "dipole_and_polarisability": "ωB97M-V without its VV10 term, in PySCF, with all electrons in x2c-TZVPPall and diffuse functions. The polarisability is the electronic part alone, from the dipole in small static fields."}, "checks_against_measurements": ["On 13 measured peak cross sections of main-group molecules (etchants, CO2 and halides of Si, Ga, Ge and Sn), BEB on Hartree–Fock's levels is off by a mean of 1.54 Å² (20.6%), and it misses the limits that were set beforehand (20% in values, 50% in their differences, and 85% of those with the right sign). Its mean signed error is -9.8%, and its largest is 3.71 Å². Its differences between related molecules are 38% off, and 10 of the 11 that are clearly not zero have the right sign. On those 13, BEB on G₀W₀'s levels is off by 22.7%, and misses the limits too. On 7 more (alcohols, oxides of nitrogen and C2H2), which are too few to judge, the two are off by 12.5% and 20.6%, or 16.1% and 19.5% with a rough value for SiMe4.", "The rates, and the cross sections away from the peak, aren't checked.", "On 240 measured photoelectron bands up to 20 eV, of 50 small closed-shell molecules with no metal (matched in order), G₀W₀ is off by a mean of 0.24 eV (1.6%) and at most 1.0 eV, which passes the limit of 3% that was set beforehand. On 58 measured first bands of closed shells, many with heavy atoms, G₀W₀ is off by a mean of 0.15 eV (1.3%) and at most 0.5 eV, which passes the limit of 3% that was set beforehand. Radicals' aren't checked.", "On 16 measured polarisabilities (of hydrides, halides, three metallocenes and OsO4), ωB97M-V is off by a mean of 0.31 Å³ (3.6%), which passes the limit of 6% that was set beforehand, as do its trends. It had no case like this one, so this counts as unchecked."], "vertical_ionisation_energy_eV": {"ωB97M-V": 10.21, "PBE0-D3(BJ)": 10.25, "r²SCAN-D4": 10.27, "B2GP-PLYP-D3(BJ)": 10.2, "CCSD(T)": 10.23}, "Hartree–Fock_orbitals_[binding_eV,kinetic_eV,electrons]": [[10.5, 12.9, 4, "moved to the ionisation energy"], [14.5, 14.4, 2], [25.0, 10.4, 2]], "BEB_cross_section_Å²": {"12 eV": 0.704, "15 eV": 1.82, "20 eV": 3.42, "30 eV": 5.08, "50 eV": 5.95, "70 eV": 5.81, "100 eV": 5.28, "200 eV": 3.79, "500 eV": 2.06, "1000 eV": 1.21}, "its_peak": {"eV": 54, "Å²": 5.96}, "BEB_rate_coefficient_for_Maxwellian_electrons_m³_per_s": {"kT = 2 eV": {"value": 3.1e-16, "with_the_methods'_highest_and_lowest_ionisation_energies": [3e-16, 3.1e-16]}, "kT = 3 eV": {"value": 2.3e-15, "with_the_methods'_highest_and_lowest_ionisation_energies": [2.2e-15, 2.3e-15]}, "kT = 5 eV": {"value": 1.3e-14, "with_the_methods'_highest_and_lowest_ionisation_energies": [1.2e-14, 1.3e-14]}, "kT = 10 eV": {"value": 5.4e-14, "with_the_methods'_highest_and_lowest_ionisation_energies": [5.4e-14, 5.4e-14]}}, "on_G₀W₀'s_levels": {"G₀W₀_levels_[binding_eV,kinetic_eV,electrons,make-up]": [[10.5, 13.1, 4, "100% I 5p"], [14.3, 14.6, 2, "56% I 5p, 32% H 1s"], [21.9, 10.6, 2, "84% I 5s"]], "BEB_cross_section_Å²": {"12 eV": 0.562, "15 eV": 1.65, "20 eV": 3.22, "30 eV": 5.0, "50 eV": 5.93, "70 eV": 5.81, "100 eV": 5.29, "200 eV": 3.81, "500 eV": 2.07, "1000 eV": 1.22}, "its_peak": {"eV": 54, "Å²": 5.94}, "BEB_rate_coefficient_for_Maxwellian_electrons_m³_per_s": {"kT = 2 eV": 2.6e-16, "kT = 3 eV": 2e-15, "kT = 5 eV": 1.2e-14, "kT = 10 eV": 5.2e-14}, "agreement": "Its first level, at 10.47 eV, is 1% below ωB97M-V's vertical ionisation energy without its spin–orbit shift. Its peak is within 1% of that on Hartree–Fock's levels, and its rate at kT = 3 eV is 11% below theirs."}, "in_ωB97M-V": {"dipole_moment_D": 0.46, "mean_polarisability_Å³": 5.32}, "atoms_in_ωB97X-D3(BJ)_Å": "I 0.000 0.000 0.000; H -1.587 -0.226 0.056", "run_times": ["ωB97X-D3(BJ) relaxations of a neutral species, with its vibrations, and its single points in four functionals and with spin–orbit coupling, and its ions at that structure, its Hartree–Fock orbitals and its dipole in small fields, in PySCF (2 atoms): 43 s on 4 vCPUs (AMD EPYC).", "ωB97X-D3(BJ) single points of a neutral and its cation, with the neutral's Hartree–Fock orbitals and G0W0 levels, in PySCF (2 atoms): 11 s on 4 vCPUs (AMD EPYC)."]}